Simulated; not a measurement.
{"formula": "AgScV2O7", "space_group": "C2", "property": "Seebeck coefficient against doping and temperature", "of": {"carriers": "electrons"}, "method": {"name": "Boltzmann equation at a constant relaxation time, on r²SCAN's bands with spin–orbit coupling", "program": "The DFT code and BoltzTraP2 26.3.1", "known_error": "In our only tests with gaps over 1 eV in r²SCAN, on three oxides and TiCoSb, whose gaps reach 2.2 eV, it fell short of all 14 measured coefficients, typically by a third."}, "notes": ["BoltzTraP2 interpolated the bands from 206 k-points that symmetry leaves distinct, and misses further points near the edges by about 1 meV.", "Each mass is that of one parabolic band with as many electrons and the same conductivity or Seebeck coefficient.", "The values without an axis are for grains of all orientations side by side. In so low a symmetry the axes are the conductivity's principal ones, which are found anew at each doping and temperature.", "While one sign of carrier conducts, the coefficient depends on how the relaxation time changes with energy, and not on its length. The second set of values has scattering in proportion to the density of states, which in doped crystals missed measurements by more, nearly always falling short, and sometimes had the wrong sign.", "Doping only moves the Fermi level in the static crystal's bands, which is crude at 10²¹ per cm³. Phonon drag and polarons are left out, and whether the crystal can be so doped or so heated isn't calculated.", "The remaining notes are on the crystal's structure and ground state.", "r²SCAN puts Cu's and Ag's filled d levels too high, so such a compound's gap is typically 0.8 to 1.5 eV too narrow, and can close."], "caution": "Some of these results are doubtful; see the notes after them.", "values": {"net_doping_per_cm3": [1e+18, 1e+19, 1e+20, 1e+21], "seebeck_coefficient_microvolt_per_K": {"300 K": [-693, -495, -300, -129], "600 K": [-785, -587, -389, -198], "900 K": [-826, -628, -430, -233]}, "seebeck_coefficient_with_scattering_by_density_of_states_microvolt_per_K": {"300 K": [-614, -416, -225, -68], "600 K": [-719, -521, -324, -138], "900 K": [-775, -576, -379, -186]}, "seebeck_coefficient_by_axis_microvolt_per_K": {"best conducting": {"300 K": [-699, -501, -306, -130], "600 K": [-783, -584, -387, -194], "900 K": [-820, -622, -424, -226]}, "second": {"300 K": [-680, -482, -287, -116], "600 K": [-778, -580, -383, -195], "900 K": [-826, -628, -430, -235]}, "third": {"300 K": [-714, -517, -329, -189], "600 K": [-830, -632, -435, -241], "900 K": [-861, -663, -464, -266]}}, "conductivity_over_relaxation_time_1e18_per_ohm_m_s": {"300 K": [0.0097, 0.097, 0.95, 7.9], "600 K": [0.0066, 0.065, 0.65, 5.8], "900 K": [0.0048, 0.047, 0.47, 4.4]}, "conductivity_over_relaxation_time_by_axis_1e18_per_ohm_m_s": {"best conducting": {"300 K": [0.017, 0.17, 1.7, 14], "600 K": [0.012, 0.12, 1.1, 10], "900 K": [0.0083, 0.083, 0.82, 7.6]}, "second": {"300 K": [0.01, 0.1, 1.0, 7.7], "600 K": [0.0065, 0.065, 0.64, 5.6], "900 K": [0.0046, 0.046, 0.46, 4.2]}, "third": {"300 K": [0.0016, 0.016, 0.16, 1.5], "600 K": [0.0016, 0.016, 0.16, 1.5], "900 K": [0.0014, 0.014, 0.14, 1.3]}}, "fermi_level_above_the_conduction_band_bottom_eV": {"300 K": [-0.14, -0.08, -0.02, 0.06], "600 K": [-0.35, -0.24, -0.11, 0.02], "900 K": [-0.59, -0.41, -0.23, -0.05]}, "conductivity_mass_in_electron_masses": {"300 K": [2.9, 2.9, 3.0, 3.6], "600 K": [4.3, 4.3, 4.4, 4.8], "900 K": [5.9, 5.9, 6.0, 6.4]}, "seebeck_mass_in_electron_masses": {"300 K": [4.7, 4.7, 4.7, 5.0], "600 K": [4.8, 4.8, 4.8, 4.7], "900 K": [4.4, 4.4, 4.4, 4.2]}, "highest_power_factor_over_relaxation_time_1e10_W_per_m_K2_s": {"300 K": 13, "600 K": 23, "900 K": 24}, "doping_at_that_power_factor_per_cm3": {"300 K": 7e+20, "600 K": 1e+21, "900 K": 1e+21}, "seebeck_coefficient_at_that_power_factor_microvolt_per_K": {"300 K": -154, "600 K": -198, "900 K": -233}, "gap_of_these_bands_eV": 2.07}, "structure": {"cell": {"a": 7.296, "b": 8.554, "c": 4.951, "beta": 103.48}, "sites": [["Ag", "2a", 0, 0, 0], ["Sc", "2a", 0, 0.6077, 0], ["V", "4c", 0.2082, 0.2661, 0.4141], ["O", "2b", 0, 0.1931, 0.5], ["O", "4c", 0.1252, 0.7846, 0.2859], ["O", "4c", 0.1613, 0.4393, 0.2528], ["O", "4c", 0.2239, 0.635, 0.8028]], "relaxed_in": "r²SCAN", "starting_structure": "a calculated one from the Open Quantum Materials Database"}, "ground_state": {"method": "r²SCAN", "program": "dft", "energy_above_hull_meV_per_atom": 0, "magnetic_order": "none"}, "notes_on_the_results": {"notes": ["The bands have a gap of 2.07 eV, against a gap of 2.11 eV without spin–orbit coupling.", "Within 0.3 eV of their bottom, the conduction bands have minima at a point near k = (0.47, 0, 0.01) (2 valleys), at a point near k = (0.47, 0, −0.12) (2 valleys, in one spin–orbit branch, 0.12 eV higher), at a point near k = (0.49, 0.01, −0.14) (2 valleys, in one spin–orbit branch, 0.14 eV higher) and at the zone-boundary point k = (0, 0, 0.5) (one valley, in one spin–orbit branch, 0.29 eV higher). Here k is in the reciprocal axes of the conventional cell. Valleys with a barrier of under 15 meV between them count as one. Where the coupling parts the spins, a valley that is named for a point may lie beside it.", "The highest power factor is sought among the dopings of 10¹⁷ to 10²¹ per cm³ that give the coefficient the carriers' own sign, and leave the Fermi level within 0.5 eV of the gap. At 600 and 900 K it is still rising at one of those limits."]}, "run_times": {"this_property": ["r²SCAN+SOC single point with band energies, 2 runs (11 atoms, 60 k-points): 31 s (bands at 89 k-points) and 92 s (bands at 157 k-points) on 16 vCPUs (Intel Xeon).", "BoltzTraP2, band interpolation and Boltzmann transport (11 atoms, 18 bands, 206 irreducible k-points): 8 s on 4 vCPUs (AMD EPYC).", "BoltzTraP2, band interpolation and search for valleys (11 atoms, 18 bands, 206 irreducible k-points): 3 s on 4 vCPUs (AMD EPYC).", "Together these used 34 vCPU-minutes."]}}